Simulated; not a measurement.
{"material": "amorphous SiO₂/largely crystalline HfO₂ with an oxide layer of 75% P and 25% Sr", "family": "dipole layers between amorphous silica and largely crystalline hafnia", "design": {"dopant": "Sr", "codopant": "P", "share": 75}, "added_cations_1e14_per_cm2": {"P": 5.44, "Sr": 1.81}, "method": "Learned potentials made this structure. NEP89 quenched the two films, and PET-MAD relaxed them, and then, with every mass set to 25 u, melted the middle of the stack at 5000 K, held it at 3200 K for 4.5 ps, cooled it to 1400 K in 9 ps and then to 100 K, and relaxed it. r²SCAN at 500 eV (PAW, Γ point, dipole correction) then relaxed it for up to 12 steps, towards 0.12 eV/Å. Atoms tagged 0 stayed where the potentials put them, and those tagged 2 moved as one body. The undoped stacks' and crystalline oxides' values were calculated beforehand in the DFT code, with the same PAW files. A threshold shift is the vacuum step of a blank, which is the same stack with a layer of HfO₂, less this stack's. In trials with P alone, no chain of bonds joined the silica to the hafnia in 3 of 16 cells. The shift of such a cell is that of two separate faces with the oxide between them, and not of a bonded gate stack.", "check_against_measurements": "This method missed its check: for six elements, differences between mean shifts were 0.32 V off, where 0.25 was allowed and predicting no change gives 0.44. That supports a large change's direction, and not its size. The other quantities are unchecked. No measured shift was compared for P. Measured with Sr alone, in other stacks: the most negative of five caps of unknown dose (Kirsch et al., Applied Physics Letters, 2008), whose shifts were 0.25 to 0.6 V in size (Sivasubramani et al., VLSI Symposium 2007).", "limits": "There is no silicon channel, gate metal or fixed charge, and the layer was put at the interface by hand. The potentials have no explicit long-range electrostatics. PET-MAD's energies favour large dipoles more than r²SCAN's do, so it probably exaggerates differences between layers. The slab's free faces can set its gap. The melt's height is fixed by an assumed volume for each oxide, which the added thickness mostly repeats.", "note": "This is one small glass. Its step scatters from glass to glass by 0.6 to 1.2 V, depending on the layer, so only the mean of many is a prediction. A state's shares are as the DFT code divides it among the atoms, and another division would give other shares.", "zero_of_the_shifts": "The blank only adds HfO₂ to HfO₂, which should shift nothing, yet its vacuum step lies 0.26 ± 0.05 V from that of the stack with no layer, for an unknown cause. So the zero of these shifts is unsure by about that much, and those from the blank were mostly more negative than the measured ones.", "threshold_shift_of_all_cells_V": {"mean": -0.526, "standard_error": 0.096, "cells": 126, "mean_from_the_stack_with_no_layer": -0.262}, "r2SCAN": {"vacuum_step_hafnia_less_silica_eV": -2.121, "slab_gap_eV": 3.196, "highest_filled_state_shares": {"O": 0.94, "Si": 0.04, "Hf": 0.0, "P": 0.0, "Sr": 0.02}, "lowest_empty_state_shares": {"O": 0.4, "Si": 0.0, "Hf": 0.6, "P": 0.0, "Sr": 0.0}, "threshold_shift_V": 0.504, "largest_force_left_eV_per_angstrom": 0.144, "dopants": {"P": {"effective_coordination_number": 3.91, "oxygen_bond_angstrom": 1.537, "share_of_its_oxygens_on_Si": 0.09, "share_of_its_oxygens_on_Hf": 0.7}, "Sr": {"effective_coordination_number": 4.83, "oxygen_bond_angstrom": 2.55, "share_of_its_oxygens_on_Si": 0.45, "share_of_its_oxygens_on_Hf": 0.27}}, "Si_O_Si_bridges": 46, "oxygens_on_one_Si": 5, "O_O_bonds": 0}, "structure_from_the_learned_potentials": {"cell_angstrom": [10.5, 10.5, 30.0], "elements": "O O O O Si O Si O O O O O Si O O Si Si Si O Si Si O O O Si O Si O O Si O O O Si O O O O O Si Si O O Si O O O O O Si Si O O O O O O Si Si O Si O O O Si Si O O Si O O Si O O Hf Hf O O O O O O O O O Hf Hf O Hf O Hf Hf Hf Hf O O Hf O Hf O O O O O O O O Hf Hf O Hf Hf Hf O O O Hf O O O O O O Hf O Hf O O O O O O Hf Hf O O O Hf O O O O Hf Hf O O O O O O O O P O P O O P O O O Sr O P Sr P O P O", "tags": "1011000011011110101110010000111011011111000100010111010000001110010100101121121211222112121112222122121112122222112222212112111112122121111222121111111111111111111111111", "positions_angstrom": [[2.933, 1.821, 10.504], [8.443, 6.073, 7.774], [7.22, 5.466, 15.205], [4.917, 10.282, 11.46], [9.724, 2.888, 8.255], [2.887, 0.908, 7.96], [4.263, 3.494, 6.927], [10.034, 6.24, 5.764], [0.512, 9.203, 10.163], [0.635, 1.664, 11.864], [4.219, 4.968, 6.261], [8.834, 5.996, 10.616], [3.665, 1.745, 9.083], [4.544, 6.274, 10.673], [0.303, 6.605, 12.222], [7.697, 0.242, 5.785], [10.285, 3.14, 12.426], [8.454, 5.959, 6.141], [6.794, 1.724, 10.894], [1.553, 5.633, 11.708], [4.289, 6.474, 12.277], [3.634, 6.554, 8.122], [2.22, 6.694, 5.958], [8.909, 2.902, 11.599], [1.938, 1.7, 6.873], [7.77, 4.581, 5.55], [6.352, 8.117, 6.044], [4.83, 7.526, 5.9], [7.543, 4.044, 9.563], [5.918, 0.457, 10.392], [9.955, 2.256, 13.843], [3.028, 2.708, 6.171], [8.881, 8.708, 8.802], [8.662, 5.23, 9.182], [8.655, 2.882, 7.068], [9.033, 1.875, 9.338], [3.407, 8.485, 10.007], [5.566, 5.925, 13.091], [2.878, 5.751, 12.661], [7.996, 2.656, 10.332], [7.491, 9.409, 8.428], [9.236, 10.458, 5.341], [0.541, 7.594, 7.859], [2.206, 1.287, 11.837], [6.641, 9.567, 5.312], [3.904, 3.24, 8.52], [10.012, 4.357, 8.89], [6.922, 9.81, 9.888], [6.643, 8.289, 7.627], [3.374, 6.865, 9.677], [6.816, 6.439, 14.004], [2.416, 10.137, 11.976], [7.672, 0.173, 7.419], [8.166, 6.768, 13.074], [0.144, 10.117, 7.626], [0.609, 8.67, 5.458], [5.844, 3.1, 6.756], [0.024, 8.908, 8.707], [0.727, 7.261, 6.258], [7.322, 1.73, 5.233], [9.286, 5.957, 12.194], [1.021, 4.094, 11.779], [2.006, 6.149, 10.226], [1.306, 0.767, 5.701], [0.179, 10.134, 5.996], [3.662, 9.226, 11.435], [0.671, 2.4, 7.674], [9.534, 4.619, 13.1], [3.73, 6.478, 6.525], [7.495, 7.1, 5.499], [5.075, 0.979, 9.145], [7.357, 3.101, 6.139], [8.504, 2.949, 15.816], [7.319, 10.081, 19.451], [7.449, 7.201, 24.339], [1.826, 6.84, 20.952], [6.28, 7.555, 18.62], [8.597, 1.952, 24.767], [1.762, 10.479, 15.386], [8.923, 3.703, 22.954], [7.433, 1.668, 20.791], [9.883, 9.085, 21.011], [3.347, 5.448, 24.765], [0.95, 3.699, 22.761], [0.91, 8.951, 24.72], [5.781, 0.348, 20.614], [3.776, 3.698, 19.958], [8.598, 8.95, 24.767], [7.113, 3.718, 20.654], [6.198, 3.704, 22.754], [5.831, 7.043, 20.508], [3.46, 0.666, 14.667], [7.074, 4.082, 16.852], [7.45, 3.702, 24.341], [3.353, 8.955, 24.763], [6.157, 8.953, 24.708], [4.789, 8.954, 23.234], [3.82, 2.07, 15.902], [10.041, 8.952, 23.245], [3.352, 1.952, 24.763], [8.528, 5.3, 17.559], [3.669, 3.702, 22.946], [1.962, 9.044, 20.353], [6.159, 2.12, 16.88], [5.428, 8.928, 21.229], [3.673, 7.202, 22.954], [7.432, 9.973, 13.619], [4.788, 1.954, 23.234], [7.452, 0.2, 24.34], [0.908, 1.953, 24.722], [10.04, 1.953, 23.246], [2.202, 3.7, 24.344], [0.424, 8.991, 18.724], [4.192, 10.135, 19.403], [8.922, 7.205, 22.949], [6.152, 5.453, 24.711], [2.202, 7.202, 24.345], [6.199, 7.2, 22.752], [0.951, 7.205, 22.76], [6.414, 3.934, 18.878], [3.672, 0.204, 22.947], [10.187, 1.903, 21.191], [5.133, 10.074, 14.715], [2.207, 0.201, 24.346], [2.996, 1.794, 13.16], [9.204, 5.805, 19.342], [7.579, 5.961, 20.516], [4.881, 2.154, 21.022], [10.034, 0.203, 18.825], [0.905, 5.456, 24.712], [2.449, 9.014, 18.014], [8.595, 5.454, 24.764], [4.786, 5.451, 23.236], [9.099, 0.36, 20.53], [6.156, 1.955, 24.708], [0.056, 9.128, 16.652], [9.0, 3.859, 20.014], [0.61, 3.63, 20.636], [10.47, 5.69, 21.098], [8.925, 0.202, 22.954], [0.951, 0.201, 22.765], [6.2, 0.201, 22.754], [7.545, 8.81, 17.977], [10.036, 5.455, 23.24], [9.188, 7.838, 18.557], [9.961, 0.9, 15.891], [1.11, 6.824, 19.019], [0.473, 3.293, 15.864], [6.292, 7.892, 14.543], [4.024, 8.077, 12.53], [5.032, 5.254, 21.025], [0.548, 4.547, 18.667], [0.268, 10.067, 15.471], [4.076, 2.579, 18.279], [1.615, 5.541, 18.086], [7.132, 9.529, 16.143], [3.731, 7.568, 19.802], [3.196, 8.987, 19.351], [2.184, 2.634, 20.141], [2.439, 5.047, 20.966], [5.024, 4.206, 16.513], [9.901, 5.532, 15.467], [3.006, 5.093, 18.452], [9.874, 2.415, 15.387], [9.616, 10.012, 11.917], [4.756, 2.745, 16.935], [1.365, 5.982, 16.693], [6.562, 9.437, 14.691], [10.302, 9.51, 14.176]]}, "structure_after_r2SCAN": {"cell_angstrom": [10.5, 10.5, 30.0], "elements": "O O O O Si O Si O O O O O Si O O Si Si Si O Si Si O O O Si O Si O O Si O O O Si O O O O O Si Si O O Si O O O O O Si Si O O O O O O Si Si O Si O O O Si Si O O Si O O Si O O Hf Hf O O O O O O O O O Hf Hf O Hf O Hf Hf Hf Hf O O Hf O Hf O O O O O O O O Hf Hf O Hf Hf Hf O O O Hf O O O O O O Hf O Hf O O O O O O Hf Hf O O O Hf O O O O Hf Hf O O O O O O O O P O P O O P O O O Sr O P Sr P O P O", "tags": "1011000011011110101110010000111011011111000100010111010000001110010100101121121211222112121112222122121112122222112222212112111112122121111222121111111111111111111111111", "positions_angstrom": [[2.994, 1.881, 10.483], [8.443, 6.073, 7.774], [7.77, 5.999, 15.03], [4.976, 10.396, 11.47], [9.724, 2.888, 8.255], [2.887, 0.908, 7.96], [4.263, 3.494, 6.927], [10.034, 6.24, 5.764], [0.532, 9.202, 10.155], [0.812, 1.836, 11.973], [4.219, 4.968, 6.261], [9.111, 6.265, 10.453], [3.697, 1.742, 9.061], [4.712, 6.431, 10.657], [0.55, 6.742, 12.31], [7.697, 0.242, 5.785], [10.408, 3.341, 12.399], [8.454, 5.959, 6.141], [6.806, 1.828, 10.893], [1.778, 5.75, 11.76], [4.499, 6.646, 12.269], [3.634, 6.554, 8.122], [2.22, 6.694, 5.958], [9.047, 2.738, 11.708], [1.938, 1.7, 6.873], [7.77, 4.581, 5.55], [6.352, 8.117, 6.044], [4.83, 7.526, 5.9], [7.657, 4.192, 9.798], [5.978, 0.536, 10.382], [10.276, 2.774, 13.95], [3.028, 2.708, 6.171], [8.883, 8.712, 8.783], [8.742, 5.314, 9.19], [8.655, 2.882, 7.068], [9.024, 1.934, 9.371], [3.503, 8.594, 9.991], [5.86, 6.278, 13.068], [3.134, 5.828, 12.681], [8.072, 2.729, 10.444], [7.491, 9.409, 8.428], [9.236, 10.458, 5.341], [0.541, 7.594, 7.859], [2.356, 1.402, 11.87], [6.641, 9.567, 5.312], [3.904, 3.24, 8.52], [10.012, 4.357, 8.89], [6.949, 9.861, 9.883], [6.643, 8.289, 7.627], [3.499, 6.97, 9.671], [7.161, 6.884, 13.847], [2.469, 10.252, 11.953], [7.672, 0.173, 7.419], [8.437, 7.203, 12.829], [0.144, 10.117, 7.626], [0.609, 8.67, 5.458], [5.844, 3.1, 6.756], [0.024, 8.908, 8.707], [0.727, 7.261, 6.258], [7.322, 1.73, 5.233], [9.487, 6.228, 12.03], [1.189, 4.245, 11.814], [2.162, 6.253, 10.272], [1.306, 0.767, 5.701], [0.179, 10.134, 5.996], [3.721, 9.345, 11.428], [0.671, 2.4, 7.674], [9.499, 4.822, 12.809], [3.73, 6.478, 6.525], [7.495, 7.1, 5.499], [5.114, 0.997, 9.119], [7.357, 3.101, 6.139], [9.193, 3.718, 16.031], [8.022, 11.178, 19.208], [8.182, 8.299, 24.132], [2.543, 7.858, 20.743], [7.046, 8.64, 18.446], [9.33, 3.049, 24.559], [2.23, 10.957, 15.402], [9.656, 4.8, 22.746], [8.115, 2.754, 20.608], [10.633, 10.214, 20.799], [4.08, 6.545, 24.557], [1.682, 4.796, 22.554], [1.643, 10.048, 24.512], [6.478, 1.428, 20.372], [4.501, 4.756, 19.648], [9.331, 10.047, 24.56], [7.723, 4.795, 20.495], [6.931, 4.801, 22.547], [6.529, 8.125, 20.304], [3.934, 1.142, 14.704], [7.66, 4.894, 16.775], [8.182, 4.799, 24.133], [4.086, 10.052, 24.556], [6.89, 10.05, 24.501], [5.522, 10.051, 23.026], [4.543, 2.648, 15.719], [10.774, 10.049, 23.037], [4.085, 3.049, 24.556], [9.064, 6.278, 17.36], [4.401, 4.799, 22.739], [2.713, 10.044, 20.282], [6.775, 2.883, 16.931], [6.148, 10.021, 21.015], [4.406, 8.3, 22.746], [7.71, 10.326, 13.318], [5.521, 3.051, 23.026], [8.185, 1.298, 24.133], [1.641, 3.05, 24.514], [10.773, 3.05, 23.038], [2.935, 4.798, 24.136], [1.036, 10.023, 18.795], [4.858, 11.206, 19.219], [9.654, 8.302, 22.741], [6.885, 6.55, 24.504], [2.935, 8.299, 24.137], [6.932, 8.298, 22.545], [1.684, 8.302, 22.553], [6.838, 4.951, 18.755], [4.405, 1.302, 22.74], [10.899, 2.988, 20.992], [5.548, 10.498, 14.65], [2.94, 1.299, 24.138], [3.296, 1.94, 13.089], [9.823, 6.776, 19.114], [8.224, 6.944, 20.33], [5.603, 3.26, 20.804], [10.747, 1.281, 18.683], [1.638, 6.553, 24.505], [3.029, 10.129, 17.922], [9.328, 6.552, 24.556], [5.519, 6.549, 23.028], [9.764, 1.497, 20.342], [6.889, 3.052, 24.5], [0.36, 9.897, 16.73], [9.62, 4.869, 19.815], [1.331, 4.691, 20.417], [11.176, 6.757, 20.88], [9.658, 1.299, 22.747], [1.684, 1.298, 22.557], [6.933, 1.298, 22.547], [8.34, 9.834, 17.777], [10.769, 6.552, 23.032], [9.814, 8.827, 18.679], [10.646, 1.69, 16.044], [1.861, 7.861, 18.794], [1.115, 4.067, 15.614], [6.668, 8.321, 14.455], [4.097, 8.21, 12.527], [5.719, 6.346, 20.832], [1.191, 5.592, 18.461], [0.696, 10.769, 15.514], [4.571, 3.479, 18.034], [2.249, 6.583, 17.842], [7.703, 10.075, 15.864], [4.465, 8.634, 19.551], [3.874, 10.051, 19.193], [2.898, 3.698, 19.948], [3.174, 6.085, 20.701], [5.647, 4.878, 16.2], [10.49, 6.25, 15.206], [3.649, 6.102, 18.136], [10.471, 3.138, 15.423], [9.812, 10.288, 11.89], [5.365, 3.47, 16.749], [1.895, 6.973, 16.454], [6.968, 9.859, 14.511], [10.588, 10.282, 14.257]]}, "run_times": ["melt and quench of 2 cells with the learned potential PET-MAD, 64 runs (169 atoms): 3,320 to 8,867 s each on 4 vCPUs (AMD EPYC).", "r²SCAN relaxation, 127 runs (169 atoms): 142 to 1,340 s each on 16 vCPUs (AMD EPYC, Intel Xeon).", "HSE06 single point, 4 runs (169 atoms): 420 to 1,516 s each on 16 vCPUs (AMD EPYC, Intel Xeon)."]}